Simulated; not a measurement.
{"what": "One Ar atom of 25 eV hits bare W(110), after adding 14.2 O per nm², along the normal, as an ion from a plasma would", "aimed_at": "a point 0.1 Å from the highest atom, which is O", "series": "Other records change one of the energy, the projectile, the angle, the aim and the surface.", "method": "Born–Oppenheimer dynamics on r²SCAN forces from plane-wave PAW DFT in VASP, at a cutoff of 400 eV, with the PAW files W_sv_GW, O_GW_new and Ar_GW, the Γ point, Gaussian smearing of 0.2 eV and no dipole correction. Our script moved the atoms by velocity Verlet, with a varying time step. The slab was relaxed in r²SCAN, to forces of 0.02 eV/Å, and starts at rest, with no thermal or zero-point motion. The Ar arrives as a neutral atom with 25 eV far from the surface, and stands for an ion that has been neutralised on its way in. The atoms at the slab's back are on weak springs, with friction and a mass of at least 16 daltons, so that they take up the shock as a deep solid would. Atoms over 5.4 Å to the side of the first contact have a weaker friction, which takes up what would have spread sideways, unless the projectile has touched them or they're off their sites. Spin-polarised states are tried as atoms come loose, but only for H and for those with two or more unpaired electrons when free, and not always for fast ones, which can be taken out from 1 Å beyond a bond's length. If a trial's state is lower, and the atom or group that gains the moment is loose, that gets the difference back as motion, having been pulled back by too high a state. Otherwise the difference is lost. Whatever comes clear of the slab is taken out of the cell, and its energy is corrected for the rest of its way by calculating it and the slab apart. The run ends 60 fs after the last atom had 1 eV or was on its way out, or at a limit of time or steps. It goes on for up to 510 fs after the hardest collision while a halogen, or a projectile heavier than He, is driven in and most of the energy is potential, since it may then rebound. If a bond has changed, an atom other than H is over 2 Å from its place, or the slab has gained or lost an atom, it's then relaxed with its back held, which is a sudden quench.", "surface": "The slab was cut from the bulk crystal, with 5 atomic layers. The lowest 2 are held at the bulk's places. The modified layer is the lowest of 25,425 structures that a search on learned potentials tried, of which r²SCAN+rVV10 in our DFT code relaxed and ranked the best. It needn't be the form that a plasma leaves. For this impact it was repeated sideways, to 2.17 times the area. The cell is W₁₃₀O₂₆, over 184 Å², and 10.1 Å thick. Here only 26 atoms count as its back, and the rest are free.", "known_errors": "This is one trajectory, and no yield or mean. The first collision changes smoothly with the aim and the energy, but what leaves and what damage stays can change wholly with a shift of a few tenths of an Å, as a real surface's vibrations would bring. The surface is undamaged, where one under a plasma is soon disordered. The electrons stay in their ground state, so an ion's neutralisation energy and any heating of the electrons are left out. Along the part of its path that lies no more than 1 Å outside the slab, Lindhard and Scharff's formula puts the projectile's loss to them at 0.2 eV (under 1% of its energy), which is only a rough guide for so slow an atom. The usual cells' sizes and frictions were tested with the learned potential NEP89 and a ZBL repulsion, on 780 impacts of Ar at 25 to 75 eV on 13 surfaces, against cells of about 800 to 1,500 atoms, which for the amorphous ones were wider but no deeper. The projectile's fate was the same in 97%, and the energy that it kept differed by a mean 0.4% of the impact's. Where either cell lost an atom off its top, both lost as many in about 70%. The counts of broken bonds differed by 28% of their mean. This sort of impact hasn't been checked against measurements.", "depths": "Depths count down from the host's top, which is the highest atom of its own elements in the slab at rest, outside any loose molecule, and are negative above that. Bonds are judged by distance.", "first_atoms_near_the_line_of_flight_in_r²SCAN": [{"atom": "O", "depth_Å": -1.19, "off_the_line_by_Å": 0.11, "bonded_to": "3 W", "its_shortest_bond_Å": 1.99, "Bader_charge_e": -1.05}, {"atom": "W", "depth_Å": 0.0, "off_the_line_by_Å": 1.6, "bonded_to": "10 W and 3 O", "its_shortest_bond_Å": 1.99, "Bader_charge_e": 1.02}, {"atom": "W", "depth_Å": 0.0, "off_the_line_by_Å": 1.62, "bonded_to": "10 W and 3 O", "its_shortest_bond_Å": 1.99, "Bader_charge_e": 1.02}, {"atom": "W", "depth_Å": 0.0, "off_the_line_by_Å": 1.79, "bonded_to": "10 W and 3 O", "its_shortest_bond_Å": 1.99, "Bader_charge_e": 1.02}], "outcome_in_r²SCAN": "The Ar is reflected, and keeps 9.36 eV (37.4% of its energy). Nothing else leaves within 573 fs. No bond is left broken or new.", "the_trajectory_in_r²SCAN": {"fs": 573, "steps": 242, "the_projectile's_greatest_depth_Å": -1.81, "its_closest_approaches_Å": {"O": 1.49, "W": 2.46}, "what_came_clear": [{"what": "Ar", "through": "the top", "clear_after_fs": 97, "kinetic_energy_far_away_eV": 9.36, "degrees_from_the_normal": 10, "turned_by_degrees": 170, "cost_of_the_rest_of_its_way_when_taken_out_eV": 0.02}], "greatest_kinetic_energy_of_one_of_the_slab's_atoms_eV": {"W": {"in_the_trajectory": 4.91, "from_a_head-on_collision_of_two_free_atoms": 14.66}, "O": {"in_the_trajectory": 13.13, "from_a_head-on_collision_of_two_free_atoms": 20.42}}, "where_the_energy_is_at_the_end_eV": {"the_motion_of_all_that_left": 9.36, "the_motion_of_all_that_stayed": 4.77, "potential_energy": 4.28, "taken_up_by_friction": 6.66, "lost_by_the_total's_error": -0.07}, "some_steps": {"columns": ["fs", "the projectile's depth, Å", "its kinetic energy, eV", "its nearest atom, Å", "the slab's kinetic energy, eV", "the potential energy, eV"], "rows": [[1.2, -4.51, 25.02, "O 3.32", 0.0, -0.02], [7.1, -3.86, 24.87, "O 2.67", 0.0, 0.11], [13.0, -3.22, 23.3, "O 2.05", 0.05, 1.6], [20.4, -2.51, 13.87, "O 1.53", 2.08, 9.01], [26.2, -2.13, 4.75, "O 1.56", 6.8, 13.42], [36.8, -1.88, 0.36, "W 2.48", 14.92, 9.56], [67.5, -2.35, 7.31, "O 1.99", 8.06, 9.61], [77.7, -3.0, 9.27, "O 2.79", 4.91, 10.83], [87.4, -3.64, 9.39, "O 3.46", 4.04, 11.58], [97.0, -4.28, 9.39, "O 3.89", 4.64, 10.98], [138.6, null, null, null, 5.23, 10.21], [555.3, null, null, null, 4.37, 4.91]]}}, "the_hardest_collision": {"about": "The step with the greatest force on the projectile, before anything had left. Its potential energy counts from the slab at rest and the projectile far away, and is a single point in each method on r²SCAN's structures. ", "fs": 26.2, "depth_Å": -2.13, "nearest_atom": "O", "distance_Å": 1.56, "r²SCAN_force_eV_per_Å": 26.0, "the_projectile's_kinetic_energy_eV": 4.75, "potential_energy_eV": {"r²SCAN": 13.42, "r²SCAN+rVV10": 13.19, "PBEsol": 12.61, "RPBE": 14.11}, "the_methods'_spread": "1.50 eV, which is 6% of the impact's energy"}, "starting_structure": {"about": "36 atoms at and beneath the first contact, relaxed in r²SCAN. All places are in Cartesian Å, with x and y from the aim, and z from the host's top. The line of flight crosses x = y = 0 at z = 1.19.", "cell": [[8.579, -10.784, 0.0], [13.821, 4.044, 0.0], [0.0, 0.0, 24.1]], "atoms": ["O -0.11 -0.03 1.19", "O 2.28 -1.38 1.19", "O 0.37 2.67 1.19", "O -0.58 -2.72 1.19", "O -2.49 1.32 1.19", "O 2.75 1.32 1.19", "O -2.97 -1.38 1.19", "O 1.80 -4.07 1.19", "O -2.01 4.02 1.19", "O 5.14 -0.03 1.19", "O 3.23 4.02 1.19", "W 1.60 0.07 0.00", "W -0.78 1.42 0.00", "W -1.26 -1.28 0.00", "W 1.13 -2.62 0.00", "W 2.08 2.77 0.00", "W -3.64 0.07 0.00", "W -0.30 4.12 0.00", "W 3.99 -1.28 0.00", "W -3.16 2.77 0.00", "W -1.73 -3.97 0.00", "W 4.46 1.42 0.00", "W -4.12 -2.62 0.00", "W 3.51 -3.97 0.00", "W 0.12 -0.54 -2.24", "W 0.60 2.16 -2.24", "W -2.26 0.81 -2.24", "W 2.98 0.81 -2.24", "W 2.51 -1.89 -2.24", "W -0.35 -3.24 -2.24", "W -2.74 -1.89 -2.24", "W -1.78 3.50 -2.24", "W 1.54 0.16 -4.49", "W -0.84 1.51 -4.49", "W -1.32 -1.19 -4.49", "W 1.06 -2.54 -4.49"]}, "run_times": ["r²SCAN relaxation in VASP (156 atoms): 6,117 s on 32 vCPUs (AMD EPYC).", "single points of a free atom or molecule in VASP, in several spin states (r²SCAN) (1 atoms): 32 s on 16 vCPUs (AMD EPYC).", "a leg of a r²SCAN trajectory in VASP, 7 runs (157 atoms): 4,830 to 24,342 s each on 32 vCPUs (AMD EPYC, Intel Xeon).", "single points in VASP (r²SCAN, r²SCAN+rVV10, PBEsol, RPBE), 2 runs (156 to 157 atoms): 2,178 to 2,424 s each on 32 vCPUs (AMD EPYC, Intel Xeon).", "single points of a free atom or molecule in VASP, in several spin states (r²SCAN, r²SCAN+rVV10, PBEsol, RPBE) (1 atoms): 54 s on 16 vCPUs (AMD EPYC).", "r²SCAN single point in VASP, with Bader's charges by critic2 (156 atoms): 2,595 s on 32 vCPUs (AMD EPYC)."]}